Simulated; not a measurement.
{"formula": "C14H10Br2CoN2S2", "space_group": "P2/c", "property": "relaxed structure and formation energy", "method": {"name": "r²SCAN+rVV10", "program": "dft", "known_error": "On molecular and organic crystals with hydrogen in our tests, none with a Hubbard U, it put 14 formation energies 0.1 eV per atom below their measured enthalpies, and made volumes 5% too small, on average. Its competing phases and elements may have used any of our builds. Put on one zero, their energies agreed within 0.13 meV per atom in nine of ten, but about one magnetic run in fifty ended in another state."}, "notes": ["The hull is built from a list of measured and predicted phases of these elements, in the same method. Most of those were relaxed by a learned potential and then loosely by DFT, which in a few left the potential's cell as it was.", "In our tests the cohesive energies of 22 transition metals missed by 0.4 eV per atom on average, and a compound carries its elements' errors in proportion.", "The formation energy leaves out zero-point energy, which matters with so much hydrogen.", "The cohesive energy is relative to free atoms, and not to free molecules.", "An organic compound can lie far above the hull and still keep, since its bonds change only over high barriers.", "The groups are judged by their atoms' distances, and leave out bonds to metals.", "A label such as H1 counts that element's sites, in the structure's order.", "Our list of phases has no other structure of this formula, so none was compared.", "Its gap is called direct or indirect in the zone of the magnetic cell, which is twice as large as the crystal's primitive cell and folds its bands.", "Without a U, the gap in r²SCAN+rVV10 of a compound with moments on an open d shell can be several times too narrow.", "r²SCAN+rVV10 can choose the wrong magnetic order, or give one to a crystal that really has none."], "values": {"formation_energy_eV_per_atom": -0.052, "energy_above_hull_meV_per_atom": 250, "cohesive_energy_eV_per_atom": 5.05, "band_gap_eV": 1.92, "gap_is_direct": true, "least_direct_gap_eV": 1.92, "density_g_per_cm3": 2.16, "volume_Å3_per_atom": 12.11, "magnetic_order": "antiferromagnetic", "kind_of_order_is_decided_in_this_method": true, "net_moment_μB_per_formula_unit": 0.0, "covalent_groups_of_non_metals_per_formula_unit": {"C7H5NS": 2}, "dimensions_of_bonding": 0, "is_polar": false, "nearest_neighbours_Å": {"H–C": 1.08, "N–C": 1.31, "C–C": 1.38, "C–S": 1.71, "N–Co": 2.0, "Co–Br": 2.37}, "neighbours": {"N": "2 C at 1.31 and 1.39 Å (111° apart) and 1 Co at 2.00 Å", "H1, H2, H3, H4 and H5": "1 C at 1.08 Å", "Co": "2 N at 2.00 Å (105° apart) and 2 Br at 2.37 Å [CoN₂Br₂ tetrahedron, angles 104 to 118°]", "C1": "1 H at 1.08 Å, 1 N at 1.31 Å and 1 S at 1.71 Å (N–C–S 116°)", "C2": "1 N at 1.39 Å and 2 C at 1.39 and 1.41 Å", "C3": "2 C at 1.39 and 1.41 Å (121° apart) and 1 S at 1.73 Å", "C4, C5, C6 and C7": "1 H at 1.08 Å and 2 C at 1.38 to 1.40 Å (C–C–C 118 to 122°)", "S": "2 C at 1.71 and 1.73 Å (90° apart)", "Br": "1 Co at 2.37 Å"}, "lowest_mixture_of_other_formulas": [{"formula": "C", "share_of_atoms": 0.435}, {"formula": "NH4Br", "space_group": "P-43m", "share_of_atoms": 0.387, "formation_energy_eV_per_atom": -0.6, "structure_is_from": "the Materials Project"}, {"formula": "CoS2", "space_group": "Pa-3", "share_of_atoms": 0.097, "formation_energy_eV_per_atom": -0.504, "structure_is_from": "the Materials Project"}, {"formula": "CH4", "space_group": "I-43m", "share_of_atoms": 0.081, "formation_energy_eV_per_atom": -0.258, "structure_is_from": "the Materials Project"}], "energy_above_that_mixture_meV_per_atom": 250}, "structure": {"cell": {"a": 7.593, "b": 6.947, "c": 15.485, "beta": 113.23}, "sites": [["N", "4g", 0.0936, 0.031, 0.362], ["H", "4g", 0.0672, 0.2213, 0.6949], ["H", "4g", 0.266, 0.382, 0.4181], ["H", "4g", 0.4274, 0.1301, 0.1644], ["H", "4g", 0.4237, 0.1957, 0.7975], ["H", "4g", 0.4893, 0.4499, 0.584], ["Co", "2e", 0, 0.2061, 0.25], ["C", "4g", 0.0354, 0.1458, 0.865], ["C", "4g", 0.2213, 0.09, 0.45], ["C", "4g", 0.262, 0.0522, 0.0199], ["C", "4g", 0.3027, 0.2726, 0.4722], ["C", "4g", 0.3923, 0.018, 0.1116], ["C", "4g", 0.4271, 0.3083, 0.5637], ["C", "4g", 0.4743, 0.1634, 0.6321], ["S", "4g", 0.1293, 0.2572, 0.972], ["Br", "4g", 0.2248, 0.4084, 0.2232]], "relaxed_in": "r²SCAN+rVV10", "before_relaxation": {"source": "a measured one from the Crystallography Open Database", "space_group": "P2/c", "cell": {"a": 7.765, "b": 6.937, "c": 15.781, "beta": 114.23}, "sites": [["N", "4g", 0.094, 0.029, 0.3618], ["H", "4g", 0.0483, 0.206, 0.6833], ["H", "4g", 0.2796, 0.3618, 0.4282], ["H", "4g", 0.4139, 0.1178, 0.155], ["H", "4g", 0.4443, 0.1805, 0.8093], ["H", "4g", 0.4813, 0.4213, 0.581], ["Co", "2e", 0, 0.2091, 0.25], ["C", "4g", 0.0346, 0.1451, 0.8653], ["C", "4g", 0.2229, 0.0855, 0.4506], ["C", "4g", 0.2567, 0.0552, 0.0183], ["C", "4g", 0.3056, 0.2664, 0.4732], ["C", "4g", 0.3856, 0.0225, 0.1098], ["C", "4g", 0.4267, 0.3002, 0.5639], ["C", "4g", 0.4686, 0.1555, 0.6304], ["S", "4g", 0.1239, 0.2592, 0.97], ["Br", "4g", 0.2256, 0.4084, 0.2266]]}}, "measured": ["Measured at 123 K: a = 7.765 Å, b = 6.937 Å, c = 15.781 Å and β = 114.23° (Rajasekharan-Nair et al., Inorganic chemistry, 2014; COD 4341507). The relaxed volume is 3.2% smaller. In the measured cell, the relaxed fractional coordinates put every atom but H within 0.07 Å of its measured place, and every H within 0.22 Å. A measured place of H is often rough, above all where it was found with X-rays, which hardly see H and put it too near the atom that it is bonded to."], "notes_on_the_results": {"notes": ["DFT reaches this structure both by itself and after a learned potential has taken the relaxation's first steps. No distortion of lower symmetry was looked for, except any that an order of spins or orbitals brings, so the crystal may be unstable against one.", "The strongest bonds, judged by their lengths, form separate CoC₁₄N₂H₁₀S₂Br₂ groups, and the shortest contact between those is H–H at 2.20 Å. Between atoms other than H it is C–C at 3.46 Å.", "The formation energy is relative to N₂ molecules, H₂ molecules, ferromagnetic fcc Co (lower in r²SCAN+rVV10 than its usual form), graphite, orthorhombic S₈ and solid Br₂."]}, "run_times": {"relaxation_and_ground_state": ["The learned potential PET-OMat, first guess at the structure, which DFT may not use (62 atoms): 65 s on 4 vCPUs (AMD EPYC).", "r²SCAN+rVV10 single point, 19 runs: from 11 s (62 atoms, 8 k-points, spin-polarised, light settings) to 44 s (124 atoms, 9 k-points, spin-polarised, light settings) on 16 vCPUs (Intel Xeon), summing to 7.8 min.", "r²SCAN+rVV10 relaxation, 6 runs (spin-polarised): from 32 s (62 atoms, 18 k-points, 2 steps) to 2.2 min (62 atoms, 12 k-points, 14 steps) on 16 vCPUs (Intel Xeon), summing to 7.8 min.", "r²SCAN+rVV10 single point with band energies, 2 runs (124 atoms, 32 k-points, spin-polarised): 2.2 min (bands at 19 k-points) and 4.1 min (bands at 32 k-points) on 16 vCPUs (Intel Xeon).", "Together these used 5.9 vCPU-hours."]}}